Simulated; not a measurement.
{"formula": "VPd3Au2", "space_group": "Cmmm", "property": "Bader charges", "method": {"name": "r²SCAN, with Bader's analysis of the density", "program": "our DFT code", "known_error": "In our tests on over 100 crystals, our DFT code's and VASP's mean charges of an element differed by 0.01 e in the median, and by about 0.3 e at most, in perchlorates, where our DFT code's match a calculation with all the electrons."}, "notes": ["Sites are numbered by element in the order of the structure's list, and are given only where an element's atoms differ by 0.05 e or more.", "A Bader charge is not an oxidation state: in a salt it's usually smaller, and in an alloy it also counts how the atoms share the space.", "Our own script averages the atoms' charges, and gives any maximum of the density on a bond between two like atoms of a non-metal or metalloid to those atoms.", "Electrons between the atoms, as in an electride, count as an atom's unless the density has a maximum there.", "The values leave out spin–orbit coupling.", "The remaining notes are on the crystal's structure and ground state.", "A non-collinear magnetic order, of which none was calculated, may be lower.", "r²SCAN can give a metal moments that are too large, or that the real one lacks, and can choose the wrong order."], "values": {"mean_charges_e": {"V": 1.21, "Pd": -0.26, "Au": -0.22}, "charges_of_unlike_sites_e": {"Pd1": -0.15, "Pd2": -0.31, "Au1": -0.48, "Au2": -0.14, "Au3": -0.13}, "mean_basin_volumes_Å3": {"V": 10.3, "Pd": 16.0, "Au": 17.7}}, "structure": {"cell": {"a": 3.994, "b": 12.037, "c": 7.788}, "sites": [["V", "4i", 0, 0.1661, 0], ["Pd", "4k", 0, 0, 0.2424], ["Pd", "8n", 0, 0.3301, 0.2309], ["Au", "2b", 0.5, 0, 0], ["Au", "2c", 0.5, 0, 0.5], ["Au", "4j", 0, 0.1682, 0.5]], "relaxed_in": "r²SCAN", "starting_structure": "a calculated one from the Alexandria database"}, "ground_state": {"method": "r²SCAN", "program": "our DFT code", "energy_above_hull_meV_per_atom": 0, "magnetic_order": "antiferromagnetic"}, "run_times": {"this_property": ["Our DFT code, r²SCAN single point with Bader charges (24 atoms, 270 k-points, spin-polarised): 2.5 min on 16 vCPUs (AMD EPYC)."]}}